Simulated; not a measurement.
{"formula": "Pd2MnSb", "space_group": "Fm-3m", "property": "relaxed structure and formation energy", "method": {"name": "r²SCAN", "program": "dft", "known_error": "On magnetic metals in our tests, it missed measured formation enthalpies by 0.08 eV per atom and volumes by 2% on average."}, "notes": ["A learned potential took the relaxation's first steps, and DFT finished it. No distortion of lower symmetry was looked for, except any that an order of spins or orbitals brings, so the crystal may be unstable against one.", "The values with spin–orbit coupling rest on a further run, with no atom moved and the spins started along c. All the others leave it out.", "The hull is built from a list of measured and predicted phases of these elements, in the same method. Most of those were relaxed by a learned potential and then loosely by DFT, which in a few left the potential's cell as it was.", "In our tests the cohesive energies of 22 transition metals missed by 0.4 eV per atom on average, and a compound carries its elements' errors in proportion.", "The states at the Fermi level are averaged over about 0.1 eV.", "Our list of phases has no other structure of this formula, so none was compared.", "r²SCAN can give a metal moments that are too large, or that the real one lacks, and can choose the wrong order."], "values": {"formation_energy_eV_per_atom": -0.447, "energy_above_hull_meV_per_atom": 40, "cohesive_energy_eV_per_atom": 3.94, "band_gap_eV": 0.0, "states_at_fermi_level_per_eV_per_atom": 0.32, "unenhanced_sommerfeld_coefficient_mJ_per_K2_per_mol_of_atoms": 0.77, "density_g_per_cm3": 9.69, "volume_Å3_per_atom": 16.69, "magnetic_order": "ferromagnetic", "kind_of_order_is_decided_in_this_method": true, "net_moment_μB_per_formula_unit": 4.46, "formation_energy_with_spin_orbit_eV_per_atom": -0.438, "band_gap_with_spin_orbit_eV": 0.0, "states_at_fermi_level_with_spin_orbit_per_eV_per_atom": 0.33, "dimensions_of_bonding": 3, "is_polar": false, "nearest_neighbours_Å": {"Pd–Mn": 2.79, "Pd–Sb": 2.79}, "neighbours": {"Pd": "4 Sb at 2.79 Å, 4 Mn at 2.79 Å and 6 Pd at 3.22 Å", "Mn": "8 Pd at 2.79 Å and 6 Sb at 3.22 Å", "Sb": "8 Pd at 2.79 Å and 6 Mn at 3.22 Å"}, "lowest_mixture_of_other_formulas": [{"formula": "MnPd", "space_group": "P4/mmm", "share_of_atoms": 0.5, "formation_energy_eV_per_atom": -0.544, "structure_is_from": "the Materials Project"}, {"formula": "PdSb", "space_group": "P6_3/mmc", "share_of_atoms": 0.5, "formation_energy_eV_per_atom": -0.429, "structure_is_from": "the Materials Project"}], "energy_above_that_mixture_meV_per_atom": 40}, "measured": ["Measured at an unlisted temperature: a = 6.413 Å (Webster and Ramadan, Journal of Magnetism and Magnetic Materials 5, 51, 1977; COD 1539295). The relaxed volume is 1.2% larger.", "The measured magnetic order is ferromagnetic, on a chemically ordered alloy (Webster and Tebble, Philosophical Magazine, 1967).", "The measured net moment is 4.4 μB per formula unit (Webster and Tebble, Philosophical Magazine, 1967).", "The measured Curie temperature is 247 K, on a chemically ordered alloy (Webster and Tebble, Philosophical Magazine, 1967).", "The measured hyperfine field of its Sb atoms is 70.6 T, at 18 K, by Mössbauer spectroscopy (from a paper on the web site osti.gov).", "A real order can be non-collinear, or repeat over a longer distance than any of the few arrangements that are calculated.", "A measured moment includes the orbital part, which a calculation without spin–orbit coupling leaves out.", "Measured: saturation moment per atom 1.1 μB (powder).", "Measured: saturation moment per atom 1.1 μB (L2_1 Heusler).", "Measured: volume 16.57 Å³/atom (diffraction).", "Measured: volume 16.48 Å³/atom (diffraction)."], "structure": {"cell": {"a": 6.439}, "sites": [["Pd", "8c", 0.25, 0.25, 0.25], ["Mn", "4a", 0, 0, 0], ["Sb", "4b", 0.5, 0.5, 0.5]], "relaxed_in": "r²SCAN", "before_relaxation": {"source": "a measured one from the Crystallography Open Database", "space_group": "Fm-3m", "cell": {"a": 6.413}, "sites": [["Pd", "8c", 0.25, 0.25, 0.25], ["Mn", "4a", 0, 0, 0], ["Sb", "4b", 0.5, 0.5, 0.5]]}}, "notes_on_the_results": {"notes": ["The formation energy is relative to fcc Pd (ferromagnetic in r²SCAN, unlike the real metal; the moments lower it by about 10 meV per atom), antiferromagnetic δ-Mn (lower in r²SCAN than its usual form) and rhombohedral Sb.", "The relaxed crystal is itself among the listed phases, one from the Materials Project, and the Materials Project or the COD lists a sample in its space group."]}, "run_times": {"relaxation_and_ground_state": ["r²SCAN single point, 7 runs (spin-polarised): from 4 s (4 atoms, 5×5×5 k-mesh) to 33 s (8 atoms, 640 k-points) on 4 vCPUs (AMD EPYC), summing to 97 s.", "r²SCAN single point, 2 runs (16 atoms, spin-polarised, light settings): 9 s (256 k-points) and 14 s (216 k-points) on 16 vCPUs (AMD EPYC).", "r²SCAN relaxation (4 atoms, 8×8×8 k-mesh, spin-polarised, 4 steps): 17 s on 4 vCPUs (AMD EPYC).", "r²SCAN relaxation, 3 runs (spin-polarised): from 23 s (4 atoms, 15×15×15 k-mesh, 4 steps) to 71 s (8 atoms, 256 k-points, 9 steps) on 16 vCPUs, summing to 2.2 min.", "r²SCAN single point with band energies (4 atoms, 15×15×15 k-mesh, bands at 132 k-points, spin-polarised): 27 s on 4 vCPUs (AMD EPYC).", "r²SCAN single point with density of states (4 atoms, 13×13×13 k-mesh, spin-polarised): 18 s on 4 vCPUs (AMD EPYC).", "r²SCAN+SOC single point with density of states (4 atoms, 13×13×13 k-mesh): 88 s on 16 vCPUs (AMD EPYC).", "Together these used 75 vCPU-minutes."]}}